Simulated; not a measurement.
{"formula": "Sc2PdGa9", "space_group": "P4/mmm", "property": "optical response and colour of a metal", "method": {"name": "r²SCAN", "program": "dft", "known_error": "In our tests on 21 metals, its reflectance near 633 nm missed the measured one by 4 percentage points in the median, but by 19 to 28 in copper, TiN and AuAl₂, and in an earlier test by 38 in VN."}, "notes": ["The spectrum is that of independent particles, without local fields or spin–orbit coupling. The free electrons' damping isn't calculated, but taken as 0.1 eV. The transitions between bands are smeared by 0.1 eV, and their lifetimes, which would smooth peaks and dips, are left out.", "A reflectance is a flat surface's at normal incidence, and the colour is that of its mirror reflection in daylight. They and ε are means over polarisations. The film is free-standing and has that mean ε, and the sunlight is AM1.5G. The sphere is far smaller than the wavelength, and a value for a range is a mean over photon energy.", "The lowest plasmon is taken as the first energy at which ε₁ rises through zero with an ε₂ under 2, or under 5 if that zero is sharp. The strongest peak of energy loss can lie far higher. Over 8 eV ε₁ often grazes zero, so the plasmon can be many eV wide, and another zero could have counted. Its energy hasn't been tested against measurement."], "values": {"unscreened_plasma_energy_of_free_electrons_eV": 5.04, "least_unscreened_plasma_energy_over_polarisations_eV": 4.33, "polarisation_of_plasmon_and_onset": "across c", "lowest_plasmon_eV": 14.35, "interband_onset_eV": null, "reflectance_percent": {"450 nm": 70, "550 nm": 70, "633 nm": 70, "650 nm": 70}, "permittivity_at_633_nm": {"ε1": -14, "ε2": 37}, "interband_ε2": {"0.5 eV": 80, "0.75 eV": 71, "1 eV": 72, "1.25 eV": 57, "1.5 eV": 49, "2 eV": 36, "3 eV": 15, "5 eV": 9.0}, "plasmonic_quality_−ε1/ε2_at_633_nm": 0.39, "colour_CIELAB": {"L*": 87, "a*": 0, "b*": 1, "C*": 1}, "sunlight_absorbed_by_an_opaque_piece_percent": 29, "daylight_through_a_10_nm_film_percent": 12, "width_of_hyperbolic_range_eV": 0.0, "absorption_of_a_small_sphere_in_water_um2_per_um3": {"400 to 700 nm": 9.6, "700 to 1350 nm": 2.7}, "mean_interband_ε2_from_800_to_2500_nm": 65}, "structure": {"cell": {"a": 4.045, "c": 12.138}, "sites": [["Sc", "2g", 0, 0, 0.3295], ["Pd", "1a", 0, 0, 0], ["Ga", "1c", 0.5, 0.5, 0], ["Ga", "2e", 0, 0.5, 0.5], ["Ga", "2h", 0.5, 0.5, 0.3365], ["Ga", "4i", 0, 0.5, 0.1545]], "relaxed_in": "r²SCAN", "starting_structure": "a calculated one from the Alexandria database"}, "ground_state": {"method": "r²SCAN", "program": "dft", "energy_above_hull_meV_per_atom": 76, "magnetic_order": "none"}, "notes_on_the_results": {"notes": ["The free electrons' plasma energy is 5.04 eV (5.4 across c and 4.3 along c). The plasmon is given for light polarised across c, where the crystal conducts best. With the transitions between bands, the lowest plasmon lies at 14.35 eV, where that polarisation's ε₁ rises through zero and ε₂, with the free electrons' part, is 0.21.", "For light polarised across c, the ε₂ of the transitions between bands is already over 1 at 0.3 eV, the lowest energy that is looked at, so no onset is given. A clear window, in which it stays under 1 just above the plasmon, is looked for only where the plasmon lies under 5 eV.", "At 633 nm, depending on the polarisation, it reflects 67% across c and 76% along c, a contrast of 9 points.", "The absorption of a small sphere of it in water has no strong, clear peak between 0.5 and 5 eV, but rises to 53 μm² per μm³ by 5 eV. The sphere's plasmon needs ε₁ near −3.5 and a small ε₂.", "From 0.61 eV to 1.05 eV, ε₁ is negative for one polarisation and positive for another. But to count as hyperbolic it has to be larger in size than ε₂ in both, and no such range is 0.05 eV wide. Within that stretch it comes nearest at 0.82 eV, where ε is −9.5 + 71i across c and 11 + 81i along c."]}, "run_times": {"this_property": ["r²SCAN single point with independent-particle optics (12 atoms, 288 k-points, 155 bands, k·p interpolation between the k-points): 2.1 min on 4 vCPUs (Intel Xeon)."]}}